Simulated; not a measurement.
{"formula": "Sn0.5La0.5Te", "space_group": "Fm-3m", "property": "random alloy", "of": {"alloy": "Sn1-xLaxTe", "x": 0.5}, "method": {"name": "r²SCAN+rVV10 on a special quasirandom cell of 60 atoms, at 0 K and without the entropy of mixing", "program": "The DFT code, and icet 4.0 for the arrangement", "known_error": "We have no test on such alloys, and in our tests on eight alloys of two metals, the mixing energy missed the measured or fitted one by 17 meV per atom on average, and by 48 in Cu–Au."}, "notes": ["Neither end member was found to have moments, and the cell was calculated without spin.", "The distances are means over each shared site's 6 nearest atoms in the structure that is given, and leave out any bond that the cell has formed since.", "The formation energy is relative to double hcp La, grey Sn and trigonal Te."], "caution": "Some of these results are doubtful; see the notes after them.", "values": {"mixing_energy_meV_per_atom": 21.0, "interaction_parameter_eV_per_shared_site": 0.168, "formation_energy_eV_per_atom": -1.042, "density_g_per_cm3": 6.05, "volume_Å3_per_atom": 35.17, "volume_above_vegards_law_percent": 7.9, "mean_lengths_of_the_given_structures_bonds_Å": {"Sn–Te": 3.47, "La–Te": 3.27}}, "structure": {"cell": {"a": 6.559}, "sites": [[{"Sn": 0.5, "La": 0.5}, "4a", 0, 0, 0], ["Te", "4b", 0.5, 0.5, 0.5]], "relaxed_in": "r²SCAN+rVV10", "starting_structure": "one between the relaxed SnTe and LaTe, both begun in the structure of SnTe, which is a measured one from the Crystallography Open Database"}, "ground_state": {"method": "r²SCAN+rVV10", "program": "dft", "energy_above_hull_meV_per_atom": 207}, "notes_on_the_results": {"notes": ["The cell didn't keep the structure that is given, since its atoms moved up to 2.1 Å from their sites and it was strained by 4%, so its values are those of a distorted form.", "By a learned potential, LaTe would distort in this structure and gain 3 meV per atom. Its energy and volume leave that out, while the alloy's cell was free to distort, so the mixing energy may be too low, and the departure from Vegard's law may be the distortion's.", "Among measured and predicted phases the hull is of La2Te3 (Pnma), SnTe (Fm-3m) and Sn, and lies 186 meV per atom below the end members in this structure, from which the mixing energy is taken.", "The mixing energy takes the end members on the cell's own k-points, and would be 21.1 meV per atom with them on their usual meshes. In our tests on small cells of metals, the k-points left errors of up to 4 meV per atom in the mixing energy.", "Two Sn atoms in the cell lie only 2.93 Å apart, against 4.08 for the nearest two of La, so its values may be those of bonded pairs.", "The structure is the supercell's average, in SnTe's symmetry, and the atoms lie up to 2.12 Å from its sites. A learned potential took the relaxation's first steps, and DFT finished it."]}, "run_times": {"this_property": ["r²SCAN+rVV10 single point, 12 runs: from 4 s (2 atoms, 5×5×5 k-mesh, spin-polarised) to 31 s (2 atoms, 1,800 k-points) on 4 vCPUs (AMD EPYC), summing to 97 s.", "r²SCAN+rVV10 single point, 2 runs: 19 s (2 atoms, 1,800 k-points) and 5.0 min (60 atoms, 60 k-points) on 16 vCPUs (AMD EPYC).", "r²SCAN+rVV10 relaxation, 7 runs (2 atoms): from 5 s (7×7×7 k-mesh, 4 steps) to 13 s (7×7×7 k-mesh, spin-polarised, 8 steps) on 4 vCPUs (AMD EPYC), summing to 65 s.", "r²SCAN+rVV10 relaxation (60 atoms, 3×3×3 k-mesh, 8 steps): 11 min on 16 vCPUs (AMD EPYC).", "r²SCAN+rVV10 single point with band energies, 4 runs (2 atoms): from 4 s (7×7×7 k-mesh, bands at 11 k-points) to 7 s (9×9×9 k-mesh, bands at 132 k-points) on 4 vCPUs (AMD EPYC), summing to 23 s.", "r²SCAN+rVV10 single point with density of states (2 atoms, 13×13×13 k-mesh): 5 s on 4 vCPUs (AMD EPYC).", "r²SCAN+rVV10+SOC single point with density of states (2 atoms, 13×13×13 k-mesh): 10 s on 16 vCPUs (AMD EPYC).", "r²SCAN+rVV10+SOC single point with band energies (2 atoms, 13×13×13 k-mesh, bands at 9 k-points): 10 s on 4 vCPUs (AMD EPYC).", "r²SCAN+rVV10+SOC single point with band energies (2 atoms, 13×13×13 k-mesh, with a search for the band edges over many further k-points): 6 s on 16 vCPUs (AMD EPYC).", "The learned potential PET-MAD, first guess at the structure, which DFT may not use (2 atoms): 8 s on 4 vCPUs (Intel Xeon).", "The learned potential PET-MAD, relaxations of the shaken end members, with the choice of their supercell (60 atoms): 61 s on 4 vCPUs (AMD EPYC).", "icet and the learned potential PET-MAD, search for a special quasirandom structure, and its relaxation to start DFT from (60 atoms): 2.5 min on 4 vCPUs (AMD EPYC).", "r²SCAN+rVV10 relaxation, unconverged, 7 runs (60 atoms, 3×3×3 k-mesh): from 8.9 min to 13 min (both of those: 6 steps) on 16 vCPUs (AMD EPYC), summing to 79 min.", "Together these used 26 vCPU-hours.", "Of these, the runs added for a random alloy's supercell (methods run: r²SCAN+rVV10, a learned potential) used 26 vCPU-hours.", "A calculation may also rest on runs that weren't added for it.", "Its runs, timed or not, include those on its pure end members."]}}